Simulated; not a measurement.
{"formula": "ScInS3", "space_group": "Cmc2_1", "property": "point defect", "of": {"defect": "interstitial H"}, "method": {"name": "r²SCAN+rVV10 supercell at one k-point, searched from several starting structures in PBEsol, corrected for its size, and set against HSE06's band edges", "program": "VASP 6.6.1, with our DFT code for the band edges and the permittivity, and pydefect 0.10.1 for the correction", "known_error": "Hydrogen's levels were 0.07 eV from measured ones on average in eight semiconductors; formation energies were 0.5 eV off for Schottky and Frenkel pairs, nearly all in halides, and a like calculation of neutral oxygen vacancies was 0.8 eV off."}, "notes": ["Charges from +1 to −1 were calculated, in a supercell of 50 atoms whose images lie 10.0 Å apart. There, at one mean-value k-point, away from Γ, VASP relaxed eleven defect structures with PBEsol, and then, with r²SCAN+rVV10, the best at each charge that the defect held. A relaxation stops, often at its first step in the second functional, once it is predicted to gain under 4 meV more in the first or 8 meV in the second, and that gain is counted. One that runs out of steps may have up to 50 meV left. The size correction (after Kumagai and Oba) uses a static permittivity of 7.9 to 15.0 by axis.", "Only its likeliest places were calculated, so a lower one may have been missed. Only the nearest neighbours are listed, so longer bonds may be left out. HSE06 often makes so wide a gap too narrow, by a few tenths of an eV or, in the widest, by over 2 eV, so levels may lie further from one edge or both than is given, and one just inside the true gap may be missed. The edges' error also passes into the formation energies of charged states, and of those with a shallow or localised carrier.", "The remaining notes are on the crystal's structure and ground state.", "The gap in r²SCAN+rVV10 is typically 20 to 30% too narrow, by our tests."], "caution": "Some of these results are doubtful; see the notes after them.", "values": {"host_band_gap_eV": 2.67, "stable_charges": [1, -1], "further_charges_may_be_stable": true, "transition_levels": [{"charges": "+1/-1", "above_valence_band_eV": 1.91, "below_conduction_band_eV": 0.76}], "formation_energy_with_fermi_level_at_valence_band_top_eV": {"+1": -0.32, "-1": 3.5}, "formation_energy_with_fermi_level_in_mid_gap_eV": 1.02, "growth_for_these_energies": {"favours_the_defect": "most", "chemical_potentials_from_elements_at_0_K_eV": {"H": -0.71}, "in_equilibrium_with": ["H₂ gas at 1000 K and 1 bar"]}}, "structure": {"cell": {"a": 3.87, "b": 19.009, "c": 6.332}, "sites": [["Sc", "4a", 0, 0.1698, 0], ["In", "4a", 0, 0.3897, 0.0615], ["S", "4a", 0, 0.0602, 0.7466], ["S", "4a", 0, 0.2738, 0.2669], ["S", "4a", 0, 0.3924, 0.682]], "relaxed_in": "r²SCAN+rVV10", "starting_structure": "a calculated one from the Alexandria database"}, "ground_state": {"method": "r²SCAN+rVV10", "program": "our DFT code", "energy_above_hull_meV_per_atom": 52, "magnetic_order": "none"}, "notes_on_the_results": {"notes": ["Aligned by the mean electrostatic potential, HSE06's valence-band top lies 0.35 eV below r²SCAN+rVV10's, and its conduction-band bottom 0.33 eV above r²SCAN+rVV10's, whose gap is 2.00 eV with the supercell's settings. Unless it is said below, a deep level stays put while those edges move, so its depth changes by that edge's shift.", "The level (+1/−1) is where those two charges cross, but the charge 0 may be stable between them, since the search for a trapped electron found only one that has at most a quarter of its orbital on any one atom, and whose depth this method can't give. The charge of −1 may not be stable at all, since the state at a charge of 0 may lie lower.", "At a charge of +1, it has 1 S at 1.33 Å. At a charge of −1, it has 1 Sc at 2.04 Å and 2 In at 2.12 to 2.18 Å.", "At a charge of +1 at least one starting structure didn't settle, or rearranged the whole cell, and is left out.", "These further numbers aren't settled. A state at a charge of 0 isn't counted, since a carrier might trap itself more deeply. If it is counted, then by r²SCAN+rVV10's own states, at +1, 0 and −1, (+1/0) lies 0.23 eV inside the conduction band. At a charge of 0 the search for a trapped electron found one that is bound by 0.29 eV, but only 17% of it lies on its leading atom. The distortion that traps the electron costs 0.37 eV, so that its light would peak at 2.02 eV.", "H₂ is taken as no richer than at 1000 K and 1 bar, and all else is at 0 K. Steam and hydrogen's other gaseous compounds are counted only as solids at 0 K, so in a crystal that hydrogen reduces easily the true formation energy is higher. With the Fermi level less than 0.32 eV above the valence-band top its energy is below zero, so it would form until it had pushed the Fermi level back."]}, "run_times": {"this_property": ["Our DFT code, r²SCAN single point, 2 runs (10 atoms): 6 s (36 k-points) and 12 s (200 k-points) on 4 vCPUs (AMD EPYC).", "Our DFT code, r²SCAN single point with band energies, 2 runs (10 atoms, 36 k-points): 6 s (bands at 14 k-points) and 23 s (bands at 62 k-points) on 4 vCPUs (AMD EPYC).", "Our DFT code, HSE06 single point with band energies (10 atoms, 36 k-points, bands at 1 k-point): 43 s on 16 vCPUs (AMD EPYC).", "Our DFT code, r²SCAN single point with band energies (10 atoms, 135 k-points, bands at 4 k-points): 14 s on 4 vCPUs (AMD EPYC).", "Our DFT code, r²SCAN DFPT Γ-point phonons, permittivity and Born charges with their ground state (10 atoms, 60 k-points, further k-points of its own for the field's response): 54 s on 16 vCPUs (AMD EPYC).", "pydefect, finite-size charge corrections, 18 runs: 2 to 4 s each on 4 vCPUs (AMD EPYC), summing to 48 s.", "Its runs, timed or not, include those on the perfect crystal, and any on an element, but not those behind its hull of competing phases."]}}